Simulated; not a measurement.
{"formula": "CsTmS2", "space_group": "R-3m", "property": "point defect", "of": {"defect": "Cr on Tm's site"}, "method": {"name": "r²SCAN+rVV10 supercell at one k-point, searched from several starting structures in PBEsol, corrected for its size, and set against HSE06's band edges", "program": "VASP 6.6.1, with our DFT code for the band edges and the permittivity, and pydefect 0.10.1 for the correction", "known_error": "Twenty-nine levels of Ti to Cu, nearly all in tetrahedral semiconductors, were 0.2 eV from measured ones on average, but both in gaps of over 3.5 eV were 0.8 too high; formation energies were 0.5 eV off for Schottky and Frenkel pairs, nearly all in halides, and a like calculation of neutral oxygen vacancies was 0.8 eV off."}, "notes": ["Charges from +3 to −3 were calculated, in a supercell of 48 atoms whose images lie 11.5 Å apart. There, at one mean-value k-point, away from Γ, VASP relaxed 38 defect structures with PBEsol, and then, with r²SCAN+rVV10, the best at each charge that the defect held. A relaxation stops, often at its first step in the second functional, once it is predicted to gain under 4 meV more in the first or 8 meV in the second, and that gain is counted. One that runs out of steps may have up to 50 meV left. The size correction (after Kumagai and Oba) uses a static permittivity of 8.8 to 12.7 by axis.", "Only the nearest neighbours are listed, so longer bonds may be left out.", "The remaining notes are on the crystal's structure and ground state.", "Tm is calculated as trivalent, with its 4f electrons held in the core, so their moment and levels are left out. Its PAW file is pslibrary's, regenerated with an added f projector that was set by agreement with VASP.", "Tm's empty 4f level may really lie below the conduction band, and narrow the gap.", "The gap in r²SCAN+rVV10 is usually too narrow, unless a real 4f level lies inside it."], "caution": "Some of these results are doubtful; see the notes after them.", "structure": {"cell": {"a": 3.995, "c": 23.999}, "sites": [["Cs", "3a", 0, 0, 0], ["Tm", "3b", 0, 0, 0.5], ["S", "6c", 0, 0, 0.2269]], "relaxed_in": "r²SCAN+rVV10", "starting_structure": "a calculated one from the Materials Project"}, "values": {"stable_charges": null, "transition_levels": null, "formation_energy_with_fermi_level_at_valence_band_top_eV": null, "formation_energy_with_fermi_level_in_mid_gap_eV": null}, "ground_state": {"method": "r²SCAN+rVV10", "program": "our DFT code", "energy_above_hull_meV_per_atom": 0, "magnetic_order_without_4f_moments": "none"}, "notes_on_the_results": {"notes": ["The band edges are HSE06's, by our DFT code, 3.0 eV apart. Aligned by the mean electrostatic potential, HSE06's valence-band top lies 0.37 eV below r²SCAN+rVV10's, and its conduction-band bottom 0.23 eV above r²SCAN+rVV10's, whose gap is 2.40 eV with the supercell's settings. The 4f electrons of Tm are held in the core, so any band edge, level or trapping that they would bring is left out. Unless it is said below, a deep level stays put while those edges move, so its depth changes by that edge's shift.", "The defect's levels aren't settled, since at a charge of +3 a run didn't finish or didn't settle.", "The study goes on without counting those runs of the defect, so none of the numbers below is settled. As the Fermi level rises through the gap, the defect's charge goes from +2 to 0, then −1. (+2/0) lies 0.05 eV above the valence-band top and 2.95 eV below the conduction-band bottom. It takes more than one electron at once, and there the charge +1 lies 0.20 eV higher. But the hole at +1 is taken to move with the valence-band top, and those at +2 aren't, in much the same structure, so a negative U isn't shown. (0/−1) lies 2.55 eV above the valence-band top and 0.45 eV below the conduction-band bottom.", "At a charge of +2, with one unpaired electron and 65% of the atoms' spin on one Cr, it has 6 S at 2.30 to 2.83 Å, where Tm had 6 S at 2.72 Å, and lies 0.3 Å off the site. At a charge of 0, with three unpaired electrons and 93% of the atoms' spin on one Cr, it has 6 S at 2.53 Å, where Tm had 6 S at 2.72 Å. At a charge of −1, with four unpaired electrons and 97% of the atoms' spin on one Cr, it has 6 S at 2.55 to 2.75 Å, where Tm had 6 S at 2.72 Å.", "Formation energy, not settled: 0.56 eV with the Fermi level in mid-gap (0.46 eV at the valence-band top and 0.11 eV at the conduction-band bottom), under the conditions of growth that favour the defect most, with chemical potentials, counted from the elements at 0 K, of −0.25 eV for Cr and −4.06 eV for Tm, in equilibrium with solid Cs₃CrS₃ (structure by analogy) and solid CsCr₃S₅ (structure by analogy).", "At a charge of −1 the defect can capture a hole from the valence-band top, which frees 2.55 eV. Its luminescence isn't settled, since its levels aren't, so these numbers are only for information. The atoms then move, by 2.9 amu^½ Å in mass-weighted distance, and give 0.66 eV to phonons, so the emission peaks at 1.89 eV. Of that relaxation, 0.21 eV is the correction for the cell's size, mostly for the ions' polarisation beyond it. The motion and its forces are only those within the cell. By the forces that set off that motion, the phonons' mean energy is 25 meV, and so the Huang–Rhys factor is 26. That makes the band 0.31 eV wide at half its height in the cold, and 0.45 eV at 300 K. The two states' parabolas cross 1.3 eV up, which is the classical barrier to capture without light. Any error in HSE06's gap passes into these energies.", "At a charge of +3 at least one starting structure didn't settle, or rearranged the whole cell, and is left out. Where Cr has a partly filled d or f shell, its levels are less sure, since r²SCAN misplaces such a shell. That near the valence-band top, and at so high a charge, (+2/0) may not lie in the gap at all, given the error of the correction for the cell's size. (+2/0) lies inside r²SCAN+rVV10's own valence band, and is in the gap only if it really stays put while that edge moves to HSE06's.", "Another form of this crystal is 2 meV per atom lower, so this one may be unstable to a distortion that this supercell can't hold."]}, "run_times": {"this_property": ["Our DFT code, r²SCAN single point, 2 runs (4 atoms): 5 s (100 k-points) and 6 s (392 k-points) on 4 vCPUs (AMD EPYC).", "Our DFT code, r²SCAN single point with band energies, 3 runs (4 atoms): from 6 s (100 k-points, bands at 13 k-points) to 7 s (100 k-points, bands at 60 k-points) on 4 vCPUs (AMD EPYC), summing to 19 s.", "Our DFT code, HSE06 single point with band energies (4 atoms, 100 k-points, bands at 1 k-point): 16 s on 16 vCPUs (AMD EPYC).", "Our DFT code, r²SCAN DFPT Γ-point phonons, permittivity and Born charges with their ground state (4 atoms, 100 k-points, 240-point k-mesh for the field's response in a reduced basis, 1,600-point k-mesh for the sum of the electric susceptibility): 3.3 min on 4 vCPUs (AMD EPYC).", "pydefect, finite-size charge corrections, 44 runs: 1 to 3 s each on 4 vCPUs, summing to 91 s.", "Its runs, timed or not, include those on the perfect crystal, and any on an element, but not those behind its hull of competing phases."]}}